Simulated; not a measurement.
{"formula": "Mg4ZnSe5", "space_group": "R3m", "property": "Seebeck coefficient against doping and temperature", "of": {"carriers": "electrons"}, "method": {"name": "Boltzmann equation at a constant relaxation time, on HSE06's bands with spin–orbit coupling, as our own script fitted them to its levels and r²SCAN's", "program": "The DFT code and BoltzTraP2 26.3.1", "known_error": "In our only tests with gaps over 1 eV in r²SCAN, on three oxides and TiCoSb, whose gaps reach 2.2 eV, it fell short of all 14 measured coefficients, typically by a third. Our checks add no k-points between the lines that a note describes, so a value can occasionally be off by several times what they show, above all where many bands cross near an edge, as in a supercell."}, "notes": ["Each mass is that of one parabolic band with as many electrons and the same conductivity or Seebeck coefficient.", "The values without an axis are for grains of all orientations side by side.", "While one sign of carrier conducts, the coefficient depends on how the relaxation time changes with energy, and not on its length. The second set of values has scattering in proportion to the density of states, which in doped crystals missed measurements by more, nearly always falling short, and sometimes had the wrong sign.", "The highest power factor is sought among the dopings of 10¹⁷ to 10²¹ per cm³ that give the coefficient the carriers' own sign, and leave the Fermi level within 0.5 eV of the gap.", "Doping only moves the Fermi level in the static crystal's bands, which is crude at 10²¹ per cm³. Phonon drag and polarons are left out, and whether the crystal can be so doped or so heated isn't calculated.", "The remaining notes are on the crystal's structure and ground state.", "The gap in r²SCAN+rVV10 is typically 20 to 30% too narrow, by our tests."], "caution": "Some of these results are doubtful; see the notes after them.", "structure": {"cell": {"a": 4.146, "c": 50.966}, "sites": [["Mg", "3a", 0, 0, 0], ["Mg", "3a", 0, 0, 0.1979], ["Mg", "3a", 0, 0, 0.4011], ["Mg", "3a", 0, 0, 0.5989], ["Zn", "3a", 0, 0, 0.7994], ["Se", "3a", 0, 0, 0.1475], ["Se", "3a", 0, 0, 0.3508], ["Se", "3a", 0, 0, 0.5486], ["Se", "3a", 0, 0, 0.7514], ["Se", "3a", 0, 0, 0.9497]], "relaxed_in": "r²SCAN+rVV10", "starting_structure": "a calculated one from the Alexandria database"}, "values": {"net_doping_per_cm3": [1e+18, 1e+19, 1e+20, 1e+21], "seebeck_coefficient_microvolt_per_K": {"300 K": [-288, -117, -29, null], "600 K": [-379, -192, -56, null], "900 K": [-432, -240, -80, null]}, "seebeck_coefficient_with_scattering_by_density_of_states_microvolt_per_K": {"300 K": [-240, -78, -22, null], "600 K": [-324, -141, -38, null], "900 K": [-377, -188, -55, null]}, "seebeck_coefficient_by_axis_microvolt_per_K": {"a": {"300 K": [-289, -119, -32, null], "600 K": [-384, -198, -61, null], "900 K": [-440, -248, -86, null]}, "c": {"300 K": [-282, -109, -2, null], "600 K": [-360, -168, -13, null], "900 K": [-399, -204, -30, null]}}, "conductivity_over_relaxation_time_1e18_per_ohm_m_s": {"300 K": [0.14, 1.3, 10, null], "600 K": [0.13, 1.2, 9.8, null], "900 K": [0.12, 1.2, 9.5, null]}, "conductivity_over_relaxation_time_by_axis_1e18_per_ohm_m_s": {"a": {"300 K": [0.16, 1.5, 13, null], "600 K": [0.15, 1.5, 13, null], "900 K": [0.15, 1.4, 13, null]}, "c": {"300 K": [0.098, 0.9, 3.4, null], "600 K": [0.083, 0.77, 3.3, null], "900 K": [0.068, 0.63, 3.1, null]}}, "fermi_level_above_the_conduction_band_bottom_eV": {"300 K": [-0.02, 0.07, 0.33, null], "600 K": [-0.1, 0.04, 0.32, null], "900 K": [-0.2, 0.0, 0.31, null]}, "conductivity_mass_in_electron_masses": {"300 K": [0.2, 0.21, 0.28, null], "600 K": [0.22, 0.23, 0.29, null], "900 K": [0.24, 0.24, 0.3, null]}, "seebeck_mass_in_electron_masses": {"300 K": [0.2, 0.2, 0.21, null], "600 K": [0.2, 0.21, 0.2, null], "900 K": [0.21, 0.21, 0.2, null]}, "highest_power_factor_over_relaxation_time_1e10_W_per_m_K2_s": {"300 K": 1.8, "600 K": 4.9, "900 K": 8.1}, "doping_at_that_power_factor_per_cm3": {"300 K": 8e+18, "600 K": 2e+19, "900 K": 3e+19}, "seebeck_coefficient_at_that_power_factor_microvolt_per_K": {"300 K": -134, "600 K": -141, "900 K": -153}, "gap_of_these_bands_eV": 2.93}, "ground_state": {"method": "r²SCAN+rVV10", "program": "dft", "energy_above_hull_meV_per_atom": 30, "magnetic_order": "none"}, "notes_on_the_results": {"notes": ["The bands are r²SCAN's, corrected by a fit to HSE06's own levels at 34 k-points. Near the edges the fit misses a point that is left out of it by about 2 meV, on average.", "The bands have a gap of 2.93 eV, against a gap of 2.47 eV in r²SCAN with spin–orbit coupling.", "The sums count the calculated bands' states within 1.2 eV of the band edges, with BoltzTraP2's limit on the Fermi function's argument (fd._FD_XMAX) set to 60. For the second set, our script finds the mean squared velocity at each energy in bins of 0.005 meV, on up to eight randomly shifted k-meshes.", "BoltzTraP2 interpolated the bands from 405 k-points that symmetry leaves distinct, and misses further points near the edges by about 1 meV. The crystal's lattice planes lie up to 17.0 Å apart, so each k-point near a band edge was put on a line of 16 across the zone, at right angles to those planes. As a check, the sums were repeated with lines of half as many, and with a Fourier series that is smoother from one line to the next, each time with other random shifts. That changes the given tables of Seebeck coefficients and conductivities by 1% or less, with a coefficient's size taken as at least 86 μV/K and at most 500.", "A null Seebeck coefficient at one doping is where the Fermi level would lie over 0.5 eV beyond the gap, which wasn't calculated."]}, "run_times": {"this_property": ["r²SCAN single point, 2 runs (10 atoms): 6 s (49 k-points) and 10 s (196 k-points) on 4 vCPUs (AMD EPYC 9R45).", "r²SCAN single point with band energies, 2 runs (10 atoms, 49 k-points): 6 s (bands at 3 k-points) and 13 s (bands at 28 k-points) on 4 vCPUs.", "r²SCAN+SOC single point with band energies, 7 runs (10 atoms, 49 k-points): from 12 s (bands at 21 k-points) to 62 s (bands at 88 k-points) on 16 vCPUs, summing to 4.1 min.", "r²SCAN+SOC single point with band energies (10 atoms, 49 k-points, bands at 4 k-points): 23 s on 4 vCPUs (Intel Xeon 6975P-C).", "Gaussian-process model of a hybrid's correction to the bands, 3 runs: 1 to 2 s each on 4 vCPUs, summing to 4 s.", "HSE06+SOC single point with band energies (10 atoms, 16 k-points, bands at 18 k-points, light settings): 3.8 min on 16 vCPUs (AMD EPYC).", "HSE06+SOC single point with band energies (10 atoms, 16 k-points, bands at 12 k-points, light settings): 4.3 min on 16 vCPUs (AMD EPYC).", "BoltzTraP2, band interpolation and Boltzmann transport, 3 runs (10 atoms, 28 bands): from 19 s (209 irreducible k-points) to 41 s (405 irreducible k-points) on 4 vCPUs (AMD EPYC), summing to 94 s.", "Together these used 3.4 vCPU-hours."]}}